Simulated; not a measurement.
{"formula": "MgGaTiO4", "space_group": "P4_122", "property": "magnetic ground state among collinear orders", "method": {"name": "r²SCAN+U (U = 1.4 eV on Ti)", "program": "dft", "known_error": "On oxides and halides with a U in our tests, it told rightly whether a magnet has a net moment or is an antiferromagnet in 158 of 184, missed measured ordered moments by 0.3 μB on average, and gave an order to 10 of 11 that really have none. Its competing phases and elements may have used any of our builds. Put on one zero, their energies agreed within 0.13 meV per atom in nine of ten, but about one magnetic run in fifty ended in another state."}, "notes": ["The moments are spins alone, and a site's is that within a sphere whose radius is about 0.4 of its atom's shortest bond.", "A U can give moments to a compound with one d electron that really has none, as it does the metal SrVO₃, and VO₂, whose ions really pair."], "caution": "Some of these results are doubtful; see the notes after them.", "values": {"magnetic_order": "antiferromagnetic", "kind_of_order_is_decided_in_this_method": true, "net_moment_μB_per_formula_unit": 0.0, "site_moments_μB": {"Ti": [0.67, -0.67]}, "list_of_orders": [{"order": "the ground state's order (spins opposed in all of the Ti–Ti pairs at 3.01 Å, none at 5.10 Å and all at 5.12 Å)", "energy_meV_per_magnetic_atom": -38}, {"order": "spins opposed in all of the Ti–Ti pairs at 3.01 Å, all at 5.10 Å and none at 5.12 Å", "energy_meV_per_magnetic_atom": -38}, {"order": "spins opposed in half of the Ti–Ti pairs at 3.01 Å, all at 5.10 Å and half at 5.12 Å", "energy_meV_per_magnetic_atom": -22}, {"order": "spins opposed in half of the Ti–Ti pairs at 3.01 Å, none at 5.10 Å and half at 5.12 Å", "energy_meV_per_magnetic_atom": -21}, {"order": "parallel spins", "energy_meV_per_magnetic_atom": 0}]}, "structure": {"cell": {"a": 5.931, "c": 8.414}, "sites": [["Mg", "4a", 0, 0.2449, 0], ["Ga", "4c", 0.2478, 0.2478, 0.375], ["Ti", "4b", 0.5, 0.2456, 0], ["O", "8d", 0.0091, 0.2544, 0.7528], ["O", "8d", 0.2543, 0.4941, 0.9954]], "relaxed_in": "r²SCAN+U (U = 1.4 eV on Ti)", "starting_structure": "a calculated one from the Open Quantum Materials Database"}, "ground_state": {"method": "r²SCAN+U", "program": "dft", "energy_above_hull_meV_per_atom": 30}, "notes_on_the_results": {"notes": ["By their coarse meshes of k-points, the list's energies can be several meV off.", "Spins are opposed in all of the Ti–Ti pairs at 3.00 Å. The spins form alternating (001) layers, 2.1 Å apart.", "This is the lowest state found from eight collinear starts. The list's distances and energies, per Ti, are from rougher runs with fewer k-points, on the structure relaxed from parallel spins. With the two compared states relaxed and with the full k-points, this state lies 41 meV per Ti below parallel spins. The list leaves out further states, from −5.0 up.", "The electrons with a U may settle in several states, and this is the lowest that a search found in this cell."]}}